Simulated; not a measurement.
{"formula": "MnFeP4O12", "space_group": "C2/c", "property": "refractive index and optical absorption", "method": {"name": "r²SCAN+U by independent particles, moved to HSE06's gap, without excitons, local fields, phonons or spin–orbit coupling", "program": "dft", "known_error": "We have no test on magnets, and in our tests on 54 other crystals with direct gaps over 1.2 eV, it missed the refractive index measured below the gap by 3% on average."}, "notes": ["In a magnet one shift for all transitions is crude, and those within an ion's own shell, which colour many such crystals, are missing.", "The onsets share the error of HSE06's gap. In our tests on 44 magnetic insulators of 3d metals, HSE06 missed the measured gap, mostly an edge of absorption, by 0.7 eV on average, and was usually too wide.", "The remaining notes are on the crystal's structure and ground state.", "In our tests on oxides, the gap in r²SCAN with a U missed measured ones by 0.5 eV on average, and was about as often too wide as too narrow.", "r²SCAN+U can choose the wrong magnetic order, or give one to a crystal that really has none."], "structure": {"cell": {"a": 12.066, "b": 8.459, "c": 10.008, "beta": 119.17}, "sites": [["Mn", "4e", 0, 0.5479, 0.25], ["Fe", "4c", 0.25, 0.25, 0], ["P", "8f", 0.0086, 0.232, 0.476], ["P", "8f", 0.194, 0.0043, 0.6977], ["O", "8f", 0.0393, 0.3722, 0.4135], ["O", "8f", 0.0471, 0.2538, 0.9193], ["O", "8f", 0.0826, 0.1183, 0.163], ["O", "8f", 0.1342, 0.1271, 0.5594], ["O", "8f", 0.2031, 0.4207, 0.8183], ["O", "8f", 0.2285, 0.0808, 0.8453]], "relaxed_in": "r²SCAN+U (U = 1.7 eV on Mn and 2.5 eV on Fe)", "starting_structure": "a guess, made by putting other elements into another crystal's structure, and relaxing or resizing it with learned potentials"}, "values": {"refractive_index_at_long_wavelengths": 1.64, "electronic_permittivity": 2.68, "refractive_index_at_589_nm": 1.65, "refractive_index_at_589_nm_by_polarisation": {"at 43° from a": 1.64, "along b": 1.65, "at 14° from c": 1.67}, "birefringence_at_long_wavelengths": 0.028, "birefringence_at_589_nm": 0.029, "abbe_number": 65, "onset_of_direct_absorption_at_1_per_μm_eV": 5.62, "onset_above_band_gap_eV": 1.19, "onset_of_direct_absorption_at_10_per_μm_eV": 7.49, "direct_absorption_at_589_nm_per_μm": 0, "efficiency_of_an_ideal_solar_cell_0.5_μm_thick_by_direct_absorption_percent": 0.0}, "ground_state": {"method": "r²SCAN+U", "program": "dft", "energy_above_hull_meV_per_atom": 0, "magnetic_order": "antiferromagnetic"}, "notes_on_the_results": {"notes": ["Every transition is moved up by 0.66 eV, which makes the least direct gap 4.44 eV, as in HSE06. That is also its band gap.", "The transition across r²SCAN+U's least direct gap is forbidden or nearly so: its Kane energy 2|p|²/m is under 0.01 eV. No transition at that point up to 3.0 eV higher has a mean Kane energy of 1 eV.", "Direct absorption that is under 1 per μm, but can still matter in a thick piece, begins at the least direct gap of 4.44 eV.", "Some polarisation reaches 1 per μm at 5.24 eV, and at 5.67 eV all of them do, a spread of 0.43 eV. The first polarisation lies at 15° from c and the last at 25° from c, 10° apart. In between, the strongest absorption falls back to 0.12 per μm, at 5.56 eV."]}, "run_times": {"this_property": ["HSE06 single point with band energies (72 atoms, 8 k-points, bands at 4 k-points, spin-polarised): 2.8 min on 32 vCPUs (AMD EPYC).", "r²SCAN+U single point with independent-particle optics, 2 runs (72 atoms, 48 k-points, spin-polarised): 7.6 min (1 k-point for the optics, 157 empty bands) and 64 min (238 empty bands) on 16 vCPUs (AMD EPYC).", "Together these used 21 vCPU-hours."]}}